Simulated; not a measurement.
{"series": "Exchange of hydroxide, oxide or water for H₂O₂, to give W(VI) with 3 × peroxide, at a net charge of q", "what_changes": "the net charge q, by protons", "about": "These values are gathered from the members' own records, and the series may have further members that aren't given here. A pair of members is compared in the methods that have both. The methods disagree on it if two put it in opposite orders, each by more than any stated margin, and it's otherwise too close to tell if one is within that margin. Signs are counted likewise. A percentage is null where the mean size is within the margin. Agreement between methods doesn't show that they're right.", "quantities": [{"quantity": "log₁₀ K of exchange, with 12 outer waters", "methods_and_checks": ["Single points in def2-TZVPD and SMD water, with any CCSD(T) in a local approximation (DLPNO) and near its basis limit, on B3LYP-D4's structures and vibrations of the lowest forms that a learned potential proposed, at 25 °C. Any CCSD(T) has ωB97M-V's outer waters. All methods share their arrangements, which scatter by about 6 kJ/mol a solute, so small differences between members may be chance. We found too few measured constants of this sort to check it. As a rough guide, this is the check of our binding constants. Against 553 binding constants that were measured, or follow from measured constants, ωB97M-V's values with 12 outer waters were 2.5 powers of ten off on average (50% of their mean size), with a mean error of +1.8.", {"for": ["q = −1", "q = −2"], "about": "The local approximation can err more for a metal's oxo ions than for other species. On seven such reactions it was within 0.04 eV of canonical CCSD(T) for four, and off by 1.0, 2.2 and 2.3 powers of ten for the rest, the last being for HMnO₄'s pKa with no outer waters, which it puts at −2.0 against the canonical −4.3 (about 50% off)."}], "members": [{"member": "q = 0", "note": "[WO(O₂)₂(H₂O)₂] + H₂O₂ ⇌ [WO(H₂O₂)(O₂)₂(H₂O)] + H₂O. Its record lists a doubt.", "ωB97M-V": -3.1, "PBE0-D3(BJ)": -2.5, "r²SCAN-D4": -2.5}, {"member": "q = −1", "note": "[WO(O₂)₂(OH)(H₂O)]⁻ + H₂O₂ ⇌ [WO(HO₂)(O₂)₂(H₂O)]⁻ + H₂O. Its record lists a doubt.", "ωB97M-V": -1.9, "PBE0-D3(BJ)": -0.8, "r²SCAN-D4": -1.0, "CCSD(T)": -1.5}, {"member": "q = −2", "note": "[WO(O₂)₂(OH)₂]²⁻ + H₂O₂ ⇌ [WO(O₂)₃]²⁻ + 2 H₂O.", "ωB97M-V": 4.1, "PBE0-D3(BJ)": 5.7, "r²SCAN-D4": 4.9}]}, {"quantity": "log₁₀ K of exchange, with no outer waters", "methods_and_checks": ["Single points in def2-TZVPD and SMD water, with any CCSD(T) in a local approximation (DLPNO) and near its basis limit, on B3LYP-D4's structures and vibrations of the lowest forms that a learned potential proposed, at 25 °C. Each species' form was chosen by ωB97M-V, allowing for outer waters, and so needn't be its lowest without them, or in another method. We found too few measured constants of this sort to check it. As a rough guide, this is the check of our binding constants. Against 553 binding constants that were measured, or follow from measured constants, ωB97M-V's values with no outer waters were 9.3 powers of ten off on average (185% of their mean size), with a mean error of +9.3.", {"for": ["q = −1", "q = −2"], "about": "The local approximation can err more for a metal's oxo ions than for other species. On seven such reactions it was within 0.04 eV of canonical CCSD(T) for four, and off by 1.0, 2.2 and 2.3 powers of ten for the rest, the last being for HMnO₄'s pKa with no outer waters, which it puts at −2.0 against the canonical −4.3 (about 50% off)."}], "members": [{"member": "q = 0", "note": "[WO(O₂)₂(H₂O)₂] + H₂O₂ ⇌ [WO(H₂O₂)(O₂)₂(H₂O)] + H₂O. Its record lists a doubt.", "ωB97M-V": -4.0, "PBE0-D3(BJ)": -3.5, "r²SCAN-D4": -3.5, "LC-ωPBE-D3(BJ)": -4.2}, {"member": "q = −1", "note": "[WO(O₂)₂(OH)(H₂O)]⁻ + H₂O₂ ⇌ [WO(HO₂)(O₂)₂(H₂O)]⁻ + H₂O. Its record lists a doubt.", "ωB97M-V": -1.2, "PBE0-D3(BJ)": -1.2, "r²SCAN-D4": -0.1, "LC-ωPBE-D3(BJ)": -1.7, "CCSD(T)": -0.9}, {"member": "q = −2", "note": "[WO(O₂)₂(OH)₂]²⁻ + H₂O₂ ⇌ [WO(O₂)₃]²⁻ + 2 H₂O.", "ωB97M-V": 5.0, "PBE0-D3(BJ)": 5.9, "r²SCAN-D4": 6.2, "LC-ωPBE-D3(BJ)": 4.9}]}, {"quantity": "the product's shortest bond from the centre to that ligand, in Å", "methods_and_checks": ["B3LYP-D4 in C-PCM water, with no outer waters. Each species' form was chosen by ωB97M-V, allowing for outer waters, and so needn't be its lowest without them, or in another method."], "members": [{"member": "q = 0", "note": "In [WO(H₂O₂)(O₂)₂(H₂O)].", "B3LYP-D4": 1.937}, {"member": "q = −1", "note": "In [WO(HO₂)(O₂)₂(H₂O)]⁻.", "B3LYP-D4": 1.955}, {"member": "q = −2", "note": "In [WO(O₂)₃]²⁻.", "B3LYP-D4": 1.954}]}]}